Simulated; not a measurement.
{"formula": "Mn5Ga2B2", "space_group": "Cmce", "property": "surface energy and work function", "of": {"face": "(1 1 0)", "terminations": ["Mn, with Mn at 0.35 Å and B at 0.59 Å beneath it as cut", "Mn, with B at 0.23 Å beneath it as cut"]}, "method": {"name": "r²SCAN on a slab", "program": "dft", "known_error": "In our r²SCAN tests on four faces of Fe and Ni, work functions were 0.25 to 1.0 eV too low, and Fe's mean surface energy matched measurement; other magnets' are untested."}, "notes": ["The slab was started in the crystal's magnetic order, and no other was tried at the face.", "The surface stress is rough: in our test on one face of a metal, it went from 0.8 to 1.9 N/m with the mesh and the thickness.", "The moments are sizes, for each element's outermost atoms, however deep those lie. Each is within a sphere whose radius is about 0.4 of its atom's shortest bond, so a change in that bond at the face changes the value by that alone.", "The cut breaks 24.9 Mn–Mn (2.48 to 2.88 Å), 14.9 Mn–B (2.19 to 2.24 Å), 14.9 Mn–Ga (2.58 to 2.66 Å), 5.0 Ga–Ga (2.82 Å) and 2.5 B–B (1.81 Å) bonds per nm², for the two new faces together.", "The slab's two sides differ, so its energy and stress are their means, and any pair of numbers is in the order of the terminations.", "The slab is bare and stoichiometric. A learned potential (PET-OMat) chose its cut and starting positions, from which r²SCAN relaxed it, with its middle held. A reconstruction may have been missed, and no other thickness was tried.", "The remaining notes are on the crystal's structure and ground state.", "r²SCAN can give a metal moments that are too large, or that the real one lacks, and can choose the wrong order."], "caution": "Some of these results are doubtful; see the notes after them.", "structure": {"cell": {"a": 13.478, "b": 5.558, "c": 5.52}, "sites": [["Mn", "4a", 0, 0, 0], ["Mn", "16g", 0.1073, 0.1759, 0.3193], ["Ga", "8d", 0.2321, 0, 0], ["B", "8f", 0, 0.1141, 0.6164]], "relaxed_in": "r²SCAN", "starting_structure": "a calculated one from the Alexandria database", "slab": {"atoms": 72, "thickness_A": 10.3, "surface_cell": {"a": 5.52, "b": 14.58, "gamma": 90.0}}}, "values": {"mean_surface_energy_J_per_m2": 1.93, "work_function_eV": [3.96, 4.43], "mean_tensile_surface_stress_averaged_over_directions_N_per_m": 2.0, "outer_atoms_move_out_from_slab_middle_A": [{"Mn": 0.14}, {"Mn": -0.12}], "moment_within_spheres_of_topmost_atoms_μB": [{"Mn": 3.81}, {"Mn": 3.56}], "their_moment_within_spheres_in_the_crystal_μB": [{"Mn": 1.14}, {"Mn": 2.79}]}, "ground_state": {"method": "r²SCAN", "program": "dft", "energy_above_hull_meV_per_atom": 91, "magnetic_order": "antiferromagnetic"}, "notes_on_the_results": {"notes": ["Another cut of this face, which the learned potential puts about as low or lower, wasn't calculated to the end or failed a check."]}, "run_times": {"this_property": ["The learned potential PET-OMat, first guess at the structure, which DFT may not use (36 atoms): 10 s on 4 vCPUs (AMD EPYC).", "The learned potential PET-OMat, screening and relaxations of candidate slabs, 4 runs: from 68 s (at most 96 atoms, 1 face) to 5.0 min (at most 117 atoms, 5 faces) on 16 vCPUs, summing to 10 min.", "r²SCAN relaxation in a fixed cell (36 atoms, 49 k-points, spin-polarised, cell with vacuum, 5 steps): 53 s on 16 vCPUs (Intel Xeon 6975P-C).", "r²SCAN single point (36 atoms, 100 k-points, spin-polarised, cell with vacuum): 2.9 min on 16 vCPUs (AMD EPYC).", "r²SCAN single point (36 atoms, 500 k-points, spin-polarised): 5 s on one H100 GPU.", "r²SCAN relaxation in a fixed cell, 4 runs (72 atoms, 21 k-points, spin-polarised, cell with vacuum): from 7.8 min to 16 min (both of those: 6 steps) on 16 vCPUs (Intel Xeon), summing to 50 min.", "r²SCAN single point, 6 runs (spin-polarised): from 81 s (36 atoms, 600 k-points) to 21 min (72 atoms, 40 k-points, cell with vacuum) on 16 vCPUs (Intel Xeon), summing to 40 min.", "Together these used 28 vCPU-hours and 5 s of an H100.", "These runs were for 5 cuts of its faces together."]}}